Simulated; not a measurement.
{"property": "capture of carriers at a defect's level", "host": "diamond", "formula": "C", "space_group": "Fd-3m", "defect": "Re on a site of C", "symbol": "Re_C", "level": "(0/-1)", "series": ["Capture at the levels of Re_C in diamond", "Capture at the (0/-1) level of Re_C in diamond, alone and with a neighbouring defect", "Capture at the (0/-1) level of defects on a site of C in diamond", "Capture at the (0/-1) level of Re on a group-IV site, in several hosts"], "method": "Every value is calculated by DFT, and not measured, in our plane-wave PAW DFT code. Each is under its method's name: the screened hybrid HSE06; DD-r²SCAN, which is r²SCAN with a share of 1/ε∞ = 0.173 of unscreened exact exchange; the middle-range hybrid HISS; or plain r²SCAN, whose gap is too narrow. The cell has 216 sites, on r²SCAN's lattice, with a shifted 2×2×2 k-mesh and smooth cutoffs centred on 390 eV (HSE06 and HISS) and 420 eV (DD-r²SCAN and r²SCAN). Each charge's start came from a search of many sites, shapes and spins in r²SCAN and HSE06. HSE06 relaxed those starts. To find two states that a downhill path joins, one charge's structure is then given the other charge and relaxed. Each method relaxed both states at those spins, and followed each along the line through the minima, with closed shells kept unpolarised. Lower electronic states were searched for at both minima's structures, and not at the other points. The points take a looser SCF tolerance than the default, which moved a test's energy by under 0.2 meV. Where the carrier leaves its orbital on the defect, the difference of the two curves is extended as a straight line. Levels have Kumagai and Oba's correction (Phys. Rev. B 89, 195205), and count from that method's own band edges. Cross-sections follow Alkauskas, Yan and Van de Walle (Phys. Rev. B 90, 075202), on each method's anharmonic curves. All take HSE06's electron–phonon coupling with the bands within 26 meV of the edge, uncorrected for the cell's charge, and a point charge's Sommerfeld factor at HSE06's harmonic mean mass. That analysis is by our own code. There is no spin–orbit coupling, dispersion term, vibrational entropy or narrowing of the gap by vibrations.", "lab_check": {"result": "This kind missed most of the marks that were set before it was compared with measurements. Only its levels passed. The figures are HSE06's, mostly for Si, Ge and GaN, and no gate oxide or silicon nitride was checked.", "levels": "Passed in HSE06 and DD-r²SCAN, and missed in the other two. 55 of 57 were found, and missed by 0.13 eV on average (10% of the gap), and by up to 0.67. DD-r²SCAN's missed by 0.13, HISS's by 0.18 and r²SCAN's by 0.28. Differences within a host missed by 0.14 eV, which is 90% of their mean size, though those over 0.2 eV had the right sign in 93% of pairs. The only three in oxides (Ga₂O₃ and ZnO) were all about 0.4 eV too shallow (34 to 71% of their depth). HSE06's gaps of GaN and AlN are 8% too narrow, and the other hybrids' 5 to 16% too wide. Oxides' gaps may be further off.", "relaxation_energies": "Missed. 20 were too large by 0.17 eV on average (53% of the measured mean), as an offset and not a factor, and the other hybrids' were larger still. In GaN about 0.07 eV of that comes from how the measured ones are defined. Changes within a host were good to 28%, and those over 0.1 eV had the right sign in 96% of pairs. Ten phonon energies were 37% too low, largely as they leave out the ions beyond the cell.", "light": "Missed. All 16 energies were too low, by 0.45 eV on average (17%; DD-r²SCAN's missed by 12% and HISS's by 11%) and by up to 1.3 in ZnO, though changes over 0.2 eV within a host all had the right sign. Ten widths in GaN were within 11% on average, but their order was unreliable.", "cross_sections": "Missed badly. 30 of 44 got a value. The 16 that release under three times their relaxation energy were off by a median factor of 10, and by up to 10⁵. The other 14 were off by a median factor of about 6,000, and by up to 10¹⁰ or more, nearly all too low, as were all 7 at attractive centres.", "barriers": "Missed. The cross-sections' own had a value for only 11, which missed by 0.02 eV on average, or as much as their size. Of the 16 classical barriers on the curves, 8 were under 0.1 eV, and the rest were 0.12 to 2.3 eV. So a high barrier or a small cross-section here doesn't show that the real capture is slow."}, "known_error": "A random sample, of 69 levels of 25 defects, was repeated in HSE06 in a cell about twice as large, at one k-point. In gaps over 2 eV the levels moved by 0.3% of the gap on average, the relaxation energies by 1.5% of their mean and the barriers by 5% of theirs. In narrower gaps those were 1.3%, 7% and 27%, the last mostly in a few cases. Cross-sections typically moved under twofold, but at worst by over 10⁵ (in Ge). By the later, fuller set of those repeats, about one in nine distances between the minima, and one in seven Huang–Rhys factors, moved by 10% or more. Searching 26 crossings in all coordinates changed their barriers by about 20% of their mean, and lowered 5 by over 0.1 eV. In a small cell, VASP's HSE06 repeated 172 sums of the two relaxation energies to 0.3% of their mean in the wider gaps, and to 0.5% in the narrower. In one more it ended in another electronic state, and was 55% higher. A barrier that rests on an extended curve is rough. Searching 47 defects again, with three times the random moves, found a state that was over 0.1 eV lower at 5 of their 154 stable charges (3%), all in oxides.", "definitions": "Q is the mass-weighted distance along the straight line from the higher charge's minimum (x = 0) to the lower's (x = 1). A charge's relaxation energy is its energy at the other's structure above its own minimum. Its phonon energy is from the cell's curvature along Q about that minimum, and its Huang–Rhys factor counts the phonons in its relaxation. A barrier on the curves is the least classical energy at which the two states meet, with the carrier at its band's edge. Tunnelling or a crossing off the line can make a real activation energy far lower, and a repulsive centre's field adds to it. Marcus's is (released − λ)²/4λ, for the mean relaxation energy λ, where the two are within twofold. A capture is inverted if it releases more than the final charge's relaxation energy. Light's energies are vertical ones, between the level and that band's edge. They're given where they lie in the gap and both charges keep the carrier on the defect, and don't show that it glows. A width is at half height, for a Gaussian. It takes one vibration along the line for all those in the cell, and so is narrower than they would give wherever soft and stiff ones both take part. A cross-section is for direct capture by many phonons alone, into one final structure, and is the coefficient over √(3kT/m), with the density-of-states mass. It leaves out capture through excited or hydrogen-like states, other vibrations, Auger capture and light, so a real one can be far larger. The carrier is taken to be in its band, though many oxides trap holes by themselves. A host's atom between the sites, with an empty site beside it, has sometimes just swung aside by about 1 Å, with its bonds whole. A small v is a vacancy.", "band_gap_eV": {"HSE06": 5.29, "DD-r²SCAN": 5.59, "HISS": 6.02, "r²SCAN": 4.36}, "level_above_valence_band_eV": {"HSE06": 3.23, "DD-r²SCAN": 3.37, "HISS": 3.73, "r²SCAN": 2.66}, "distance_between_the_minima_u½Å": {"HSE06": 0.19, "DD-r²SCAN": 0.18, "HISS": 0.18, "r²SCAN": 0.18}, "longest_move_of_an_atom_Å": {"HSE06": 0.01, "DD-r²SCAN": 0.01, "HISS": 0.01, "r²SCAN": 0.01}, "states": [{"charge": 0, "net_spin_μB": 1, "structure_in_HSE06": "One Re lies on a 4-fold site of C, with 12 C at 1.84 to 2.60 Å. Only an atom's twelve nearest neighbours are counted, and others may be as near as the last.", "relaxation_energy_eV": {"HSE06": 0.03, "DD-r²SCAN": 0.03, "HISS": 0.03, "r²SCAN": 0.03}, "phonon_energy_meV": {"HSE06": 86, "DD-r²SCAN": 89, "HISS": 87, "r²SCAN": 88}, "Huang_Rhys_factor": {"HSE06": 0.36, "DD-r²SCAN": 0.35, "HISS": 0.34, "r²SCAN": 0.36}}, {"charge": -1, "net_spin_μB": 0, "structure_in_HSE06": "One Re lies on a 4-fold site of C, with 12 C at 1.84 to 2.59 Å. Only an atom's twelve nearest neighbours are counted, and others may be as near as the last.", "relaxation_energy_eV": {"HSE06": 0.03, "DD-r²SCAN": 0.03, "HISS": 0.03, "r²SCAN": 0.03}, "phonon_energy_meV": {"HSE06": 88, "DD-r²SCAN": 91, "HISS": 90, "r²SCAN": 90}, "Huang_Rhys_factor": {"HSE06": 0.37, "DD-r²SCAN": 0.36, "HISS": 0.34, "r²SCAN": 0.37}}], "electron_capture": {"reaction": "Re_C(0) + e⁻ → Re_C(-1)", "centre": "neutral", "energy_released_eV": {"HSE06": 2.07, "DD-r²SCAN": 2.22, "HISS": 2.29, "r²SCAN": 1.69}, "barrier_on_the_curves_eV": {"HSE06": "over 2.5", "DD-r²SCAN": "over 2.5", "HISS": "over 2.5", "r²SCAN": "over 2.5"}, "Marcus's_barrier_eV": {"HSE06": "over 2.5", "DD-r²SCAN": "over 2.5", "HISS": "over 2.5", "r²SCAN": "over 2.5"}, "emitted_light_eV": {"HSE06": 2.03, "DD-r²SCAN": 2.19, "HISS": 2.26, "r²SCAN": 1.66}, "its_width_at_0_K_eV": {"HSE06": 0.13, "DD-r²SCAN": 0.13, "HISS": 0.12, "r²SCAN": 0.13}, "absorbed_light_that_frees_the_carrier_eV": {"HSE06": 2.1, "DD-r²SCAN": 2.25, "HISS": 2.32, "r²SCAN": 1.73}, "doubts_on_the_cross_section": "In HSE06 the capture releases over three times its relaxation energy, where one vibration gives far too little, and other routes usually take over. The coupling is that of one of several orbitals of nearly the same energy, so the carrier's own may differ.", "direct_multiphonon_cross_section_at_300_K_cm²": {"HSE06": "under 1e-24", "DD-r²SCAN": "under 1e-24", "HISS": "under 1e-24", "r²SCAN": "under 1e-24"}, "in_HSE06": {"coupling_eV_per_u½Å": 0.031, "coupling_taken_at": "Re_C(-1)", "Sommerfeld_factor_at_300_K": 1.0}}, "hole_capture": {"reaction": "Re_C(-1) + h⁺ → Re_C(0)", "centre": "attractive", "energy_released_eV": {"HSE06": 3.23, "DD-r²SCAN": 3.37, "HISS": 3.73, "r²SCAN": 2.66}, "barrier_rests_on_an_extended_curve_in": "HSE06, DD-r²SCAN, HISS and r²SCAN", "barrier_on_the_curves_eV": {"HSE06": "over 2.5", "DD-r²SCAN": "over 2.5", "HISS": "over 2.5", "r²SCAN": "over 2.5"}, "Marcus's_barrier_eV": {"HSE06": "over 2.5", "DD-r²SCAN": "over 2.5", "HISS": "over 2.5", "r²SCAN": "over 2.5"}, "emitted_light_eV": {"HSE06": 3.2, "DD-r²SCAN": 3.34, "HISS": 3.7, "r²SCAN": 2.63}, "its_width_at_0_K_eV": {"HSE06": 0.12, "DD-r²SCAN": 0.12, "HISS": 0.12, "r²SCAN": 0.12}, "absorbed_light_that_frees_the_carrier_eV": {"HSE06": 3.26, "DD-r²SCAN": 3.4, "HISS": 3.76, "r²SCAN": 2.7}, "doubts_on_the_cross_section": "In HSE06 the capture releases over three times its relaxation energy, where one vibration gives far too little, and other routes usually take over. The coupling along the line is very weak, as it is where symmetry forbids it, so other vibrations, or a band just past the edge, may carry the capture. An attractive centre often captures much faster through its hydrogen-like states.", "direct_multiphonon_cross_section_at_300_K_cm²": {"HSE06": "under 1e-24", "DD-r²SCAN": "under 1e-24", "HISS": "under 1e-24", "r²SCAN": "under 1e-24"}, "in_HSE06": {"coupling_eV_per_u½Å": 0.0002, "coupling_taken_at": "Re_C(0)", "Sommerfeld_factor_at_300_K": 16.0}}, "agreement_between_methods": {"the_level_lies": {"in the gap's upper half": "HSE06, DD-r²SCAN, HISS and r²SCAN"}, "the_lower_barrier_on_the_curves_is": {"neither, within 0.05 eV or both too high": "HSE06, DD-r²SCAN, HISS and r²SCAN"}, "the_electron's_capture_is": {"inverted": "HSE06, DD-r²SCAN, HISS and r²SCAN"}, "the_hole's_capture_is": {"inverted": "HSE06, DD-r²SCAN, HISS and r²SCAN"}, "range_of_λ_among_the_hybrids_as_percent_of_its_mean": 7}, "atoms_in_HSE06": {"orbital_that_takes_the_carrier": "By Löwdin's projections at x = 0.5 and one k-point, which can make like atoms differ, it has 78% on Re1 (mostly d), and 1% on the half of the atoms that is furthest from the defect.", "bonds_and_near_distances_that_change_most_Å_from_0_to_-1": ["C5–Re1 2.581 → 2.591", "C8–Re1 2.581 → 2.591", "C7–Re1 2.580 → 2.591", "C6–Re1 2.580 → 2.591", "C10–C6 1.522 → 1.514", "C8–C9 1.522 → 1.514"], "columns": "atom | place at x = 0, in Å from the defect's middle | move to x = 1, in Å | moments at x = 0 and 1, in μB", "nearest_atoms": ["Re1 | 0.00 0.00 0.00 | 0.00 0.00 0.00 | 0.70 0.00", "C1 | 1.06 -1.07 -1.06 | 0.00 0.01 0.00 | 0.02 0.00", "C2 | -1.06 -1.07 1.06 | 0.00 0.01 0.00 | 0.02 0.00", "C3 | -1.06 1.07 -1.06 | 0.00 -0.01 0.00 | 0.02 0.00", "C4 | 1.06 1.07 1.06 | 0.00 -0.01 0.00 | 0.02 0.00", "C5 | -1.82 0.02 -1.82 | -0.01 0.01 -0.01 | 0.02 0.00", "C6 | 1.82 0.02 1.82 | 0.01 0.01 0.01 | 0.02 0.00", "C7 | 1.82 -0.02 -1.82 | 0.01 -0.01 -0.01 | 0.02 0.00", "C8 | -1.82 -0.02 1.82 | -0.01 -0.01 0.01 | 0.02 0.00", "C9 | -2.71 -0.89 2.71 | -0.01 0.00 0.01 | 0.00 0.00", "C10 | 2.71 0.89 2.71 | 0.01 0.00 0.01 | 0.00 0.00"]}, "curves_in_HSE06": {"columns": "x | Q in u½Å | the cell's energy in eV above its own minimum, of Re_C(0) | of Re_C(-1). Brackets mark a point that the curve leaves out, as one charge's electrons are changing their state there or before it, and a dash one that wasn't obtained.", "points": ["-9.38 | -1.75 | 2.593 | 3.286", "-6.83 | -1.27 | 1.394 | 1.902", "-4.43 | -0.83 | 0.595 | 0.930", "-2.12 | -0.40 | 0.138 | 0.311", "0.00 | 0.00 | 0.000 | 0.032", "0.50 | 0.09 | 0.008 | 0.008", "1.00 | 0.19 | 0.031 | 0.000", "3.08 | 0.57 | 0.298 | 0.142", "5.27 | 0.98 | (0.704) | 0.604", "7.47 | 1.39 | – | 1.404", "9.78 | 1.82 | – | 2.604"]}, "host_crystal": {"primitive_cell_Å": ["0.0000 1.7799 -1.7799", "-1.7799 -1.7799 0.0000", "0.0000 1.7799 1.7799"], "supercell_matrix": [[-3, 0, 3], [-3, 0, -3], [-3, -6, -3]], "nearest_image_Å": 10.7, "means_over_directions_in_r²SCAN": {"optical_permittivity": 5.78, "static_permittivity": 5.78}, "masses_of_one_band_and_valley_in_HSE06": {"electron": {"density_of_states": 0.48, "harmonic_mean": 0.37}, "hole": {"density_of_states": 0.61, "harmonic_mean": 0.33}}}, "run_times": ["HSE06 relaxation and search for lower electronic states in our DFT code, 3 runs (216 atoms): 21 to 44 s each on one H100.", "HSE06 in our DFT code: both charges' relaxations, the points of both curves, and the searches for lower electronic states (216 atoms): 196 s on one H100.", "HSE06 relaxation of the perfect supercell, and band edges in the primitive cell, in our DFT code (216 atoms): 9 s on one H200.", "HSE06 electron–phonon couplings with the band edges in our DFT code (216 atoms): 126 s on one H100.", "DD-r²SCAN in our DFT code: both charges' relaxations, the points of both curves, and the searches for lower electronic states (216 atoms): 234 s on one H100.", "DD-r²SCAN relaxation of the perfect supercell, and band edges in the primitive cell, in our DFT code (216 atoms): 13 s on one H100.", "HISS in our DFT code: both charges' relaxations, the points of both curves, and the searches for lower electronic states (216 atoms): 220 s on one H100.", "HISS relaxation of the perfect supercell, and band edges in the primitive cell, in our DFT code (216 atoms): 27 s on one H200.", "r²SCAN in our DFT code: both charges' relaxations, the points of both curves, and the searches for lower electronic states (216 atoms): 1,005 s on 32 vCPUs (AMD EPYC 9755).", "r²SCAN relaxation of the perfect supercell, and band edges in the primitive cell, in our DFT code (216 atoms): 27 s on 32 vCPUs (AMD EPYC 9755)."]}